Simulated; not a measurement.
{"reaction": "Sn(iPr)(NMe2)3 + HF → Sn(iPr)F(NMe2)2 + HNMe2", "what": "Exchange of NMe2 in tris(dimethylamido)(isopropyl)tin with HF, in the gas", "ligands": {"iPr": "isopropyl", "NMe2": "dimethylamido"}, "about": "Each species is calculated as one uncharged molecule in vacuum, in its lowest form found, whatever its form in a real solid, liquid or vapour. Molecules are chosen to fill series, and some have never been made.", "series": ["Exchange of NMe2 in Sn(NMe2)3Z with HF, in the gas", "Exchange of NMe2 in Sn(iPr)(NMe2)3 with a co-reactant, in the gas"], "method": {"program": "The DFT code, in Gaussian basis sets, with all electrons and scalar relativity (X2C).", "structures": "Shapes, conformers and spins were searched with the learned potential OrbMol-v2. The lowest few of each spin were then relaxed in PBE0-D3(BJ), which also gave the harmonic vibrations. That used x2c-TZVPPall on C and H, and the energies' basis on other atoms.", "energies": "Single points on those structures, each with a search for lower electronic states, in x2c-TZVPPall (quadruple zeta from K on) with added diffuse functions, and with no counterpoise correction. Open shells are unrestricted, and so is a singlet where that lowers it. Each species has the spin that is lowest in ωB97M-V, which is the main method. ωB97M(2) is a double hybrid.", "CCSD(T)": "On restricted Hartree–Fock orbitals, in x2c-TZVPPall, plus MP2's change on going to x2c-QZVPPall with added diffuse functions. Hf to Hg instead have cc-pwCVTZ-PP and cc-pwCVQZ-PP, with core potentials. The valence is correlated, with any shells just under it, and the rest is frozen. It isn't extrapolated to a complete basis.", "thermal_terms": "An ideal gas at 1 bar, of rigid rotors with PBE0-D3(BJ)'s unscaled harmonic vibrations. The entropy of modes under about 100 cm⁻¹ is damped by Grimme's formula. Only one conformer counts, so entropies and free energies of floppy molecules are rough. All the methods share these terms, and the spin–orbit shift.", "charges_and_bond_orders": "Intrinsic charges and spin populations come from the DFT code's own form of intrinsic atomic orbitals, and bond orders are Wiberg–Mayer indices in similar orbitals.", "spin_orbit_coupling": "Its shift is that of self-consistent two-component PBE0, in a triple-zeta basis with spin–orbit core potentials on heavy atoms. A light degenerate radical has its first-order lowering instead, and a free F, Cl or Br atom has its hydride's shift plus that lowering (an atom's from the DFT code's built-in PBE atom)."}, "check_against_measurements": "This reaction counts as unchecked, as the check had too few cases like it. On 30 measured exchange enthalpies (nearly all the mean, per ligand, of replacing all of a centre's halides, methyls or hydrides with HF or water), ωB97M-V is off by a mean of 5 kJ/mol (11%), and passes the marks that were set beforehand.", "check_of_the_search": "Of 139 random reactions that were searched again, with 2.5 times the effort and other random starts, 0 of 263 species and 2 of 32 saddles came out over 4 kJ/mol lower. The largest fall in a barrier was 41 kJ/mol (13%). The reaction enthalpies moved by a mean of 0.1 kJ/mol (0.04%). That leaves out 1 whose repeat hadn't ended.", "products_less_reactants": {"enthalpy_at_298_K_kJ_per_mol": {"ωB97M-V": -70.8, "PBE0-D3(BJ)": -68.5, "r²SCAN-D4": -78.7, "ωB97M(2)": -69.3, "CCSD(T)": -61.1}, "agreement": "The 5 values agree on its sign. They span 18 kJ/mol, or 25% of ωB97M-V's.", "its_parts_kJ_per_mol": {"ωB97M-V electronic energy": -76.9, "spin–orbit shift": 0.1, "PBE0-D3(BJ) zero-point energy": 10.0, "heating to 298 K": -3.9}, "PBE0-D3(BJ)_entropy_at_298_K_J_per_mol_K": 44, "ωB97M-V_Gibbs_energy_at_1_bar_kJ_per_mol": {"298 K": -84, "500 K": -94, "700 K": -102}, "D3(BJ)_dispersion's_part_of_PBE0's_value_kJ_per_mol": 17.9}, "barrier": {"path": "One step, in the reactant's spin, in which one molecule of the co-reactant binds to the centre, and passes a hydrogen to the leaving ligand's donor atom. No other mechanism was searched, and one may be faster. Any complex of the two reactants isn't calculated here. Where a Lewis acid meets a base such as NH3 or H2O, the barrier from their complex can be higher by 100 kJ/mol or more.", "search": "It's the lowest found in 40 tries with the learned potential OrbMol-v2, refined in PBE0-D3(BJ). Only the potential's own saddle, which lies close by, was followed downhill to both sides.", "check_against_measurements": "This kind of step is unchecked, as the check had no such case. A check on 9 measured activation energies (of β-hydride elimination from alkyls of B, Al and Ga, and of the decay of SiH4, Si2H6 and GeH4) missed its marks, as only 5 gave a saddle in PBE0. With ωB97M-V added for such saddles, 9 of the same cases give one, and ωB97M-V is off by a mean of 10 kJ/mol (6.3%), and most on Si2H6, whose saddle lies under its products. Its changes between like molecules are 83% off, and too few are clear for a verdict.", "notes": ["The saddle lies below the separate reactants, which first bind to each other."], "from_the_separate_reactants_to_the_saddle_without_tunnelling": {"enthalpy_at_298_K_kJ_per_mol": {"ωB97M-V": -62.8, "PBE0-D3(BJ)": -66.4, "r²SCAN-D4": -76.0, "ωB97M(2)": -60.5, "CCSD(T)": -56.5}, "agreement": "The 5 values agree on its sign. They span 19 kJ/mol, or 31% of ωB97M-V's.", "its_parts_kJ_per_mol": {"ωB97M-V electronic energy": -62.4, "spin–orbit shift": 0.0, "PBE0-D3(BJ) zero-point energy": 6.1, "heating to 298 K": -6.5}, "PBE0-D3(BJ)_entropy_at_298_K_J_per_mol_K": -154, "ωB97M-V_Gibbs_energy_at_1_bar_kJ_per_mol": {"298 K": -17, "500 K": 14, "700 K": 45}, "D3(BJ)_dispersion's_part_of_PBE0's_value_kJ_per_mol": -10.3}, "saddle_in_PBE0-D3(BJ)": {"imaginary_wavenumber_cm⁻¹": 199, "breaking": [{"bond": "F–H", "length_Å": 1.178, "order": 0.35}, {"bond": "Sn–N", "length_Å": 2.148, "order": 0.57}], "forming": [{"bond": "N–H", "length_Å": 1.225, "order": 0.48}, {"bond": "Sn–F", "length_Å": 2.822, "order": 0.06}], "moving_hydrogen's_intrinsic_charge_e": 0.37, "centre's_intrinsic_charge_e": 1.39, "atoms_Å": "Sn 0.000 0.000 0.000; C -2.080 1.279 -1.887; C -1.985 0.210 -0.812; C -2.458 -1.146 -1.315; H -1.441 1.027 -2.735; H -3.109 1.344 -2.256; H -1.804 2.270 -1.519; H -2.580 0.507 0.058; H -1.835 -1.482 -2.145; H -3.491 -1.071 -1.669; H -2.430 -1.910 -0.535; C 2.935 0.262 -0.854; N 1.602 0.697 -1.249; C 1.557 2.124 -1.527; H 3.640 0.438 -1.672; H 3.290 0.804 0.027; H 2.925 -0.802 -0.621; H 2.312 2.387 -2.275; H 0.580 2.398 -1.926; H 1.746 2.718 -0.627; C -0.651 2.300 1.868; N 0.158 1.126 1.677; C 1.390 1.168 2.419; H -0.138 3.230 1.572; H -0.934 2.414 2.924; H -1.576 2.238 1.292; H 1.971 0.257 2.258; H 1.195 1.248 3.498; H 2.027 2.026 2.146; C 0.883 -2.870 -0.338; N 0.709 -1.788 0.603; C 0.364 -2.254 1.924; H 0.005 -3.534 -0.381; H 1.741 -3.491 -0.045; H 1.055 -2.491 -1.346; H 0.182 -1.416 2.600; H -0.533 -2.893 1.929; H 1.185 -2.851 2.344; F 0.409 -0.745 -2.691; H 1.131 0.010 -2.146"}}, "rates": {"method": "Transition-state theory for this one path, with no tunnelling or recrossing, for a free precursor molecule in 100 Pa of the co-reactant. It's capped where the step or its reverse would outrun the collisions of hard spheres 5 Å across. Where the two bind by over about 90 kJ/mol, most of the precursor can be held as their complex, and reacts more slowly than this. It's the forward rate alone, in the high-pressure limit, so a small molecule at a reactor's pressure can be far slower, and a surface far faster. The rates aren't checked against measurements, and an error of 10 kJ/mol changes one 8-fold at 300 °C. The methods share their entropies, whose error can be tenfold too, and isn't in the spread.", "200 °C": "In every method it's at the cap that the reactants' meeting sets, 10^6.9 per s, so the energies don't limit it.", "300 °C": "In every method it's at the cap that the reactants' meeting sets, 10^6.9 per s, so the energies don't limit it.", "400 °C": {"log10_of_the_rate_per_s": {"ωB97M-V": 6.9, "PBE0-D3(BJ)": 6.9, "r²SCAN-D4": 6.9, "ωB97M(2)": 6.8, "CCSD(T)": 6.5}, "spread_across_methods_in_powers_of_ten": 0.4, "at the cap that the reactants' meeting sets": ["ωB97M-V", "PBE0-D3(BJ)", "r²SCAN-D4"]}}, "species": [{"species": "Sn(iPr)(NMe2)3", "name": "tris(dimethylamido)(isopropyl)tin", "formula": "C9H25N3Sn", "spin": "singlet", "starts_relaxed": {"by the learned potential": 32, "by DFT, until clearly higher": 2}, "in_PBE0-D3(BJ)": {"bonds_to_the_centre": [{"ligand": "iPr", "count": 1, "distances_Å": {"Sn–C": 2.159}, "bond_order": 0.81, "relaxed_force_constant_N_per_m": 196, "ligand's_intrinsic_charge_e": -0.23}, {"ligand": "NMe2", "count": 1, "distances_Å": {"Sn–N": 2.021}, "bond_order": 0.8, "relaxed_force_constant_N_per_m": 266, "ligand's_intrinsic_charge_e": -0.38}, {"ligand": "NMe2", "count": 2, "distances_Å": {"Sn–N": 2.033}, "bond_order": 0.77, "relaxed_force_constant_N_per_m": 247, "ligand's_intrinsic_charge_e": -0.38}], "angles_degrees": {"C–Sn–N": [110, 117], "N–Sn–N": [101, 117]}, "centre's_charge_e": {"intrinsic": 1.37, "Bader": 2.0}, "dipole_moment_D": 1.28, "highest_filled_level_eV": -5.6, "orbital_gap_eV": 5.3, "zero_point_energy_kJ_per_mol": 886.8, "entropy_at_298_K_J_per_mol_K": 611, "strongest_harmonic_infrared_bands_[cm⁻¹,km/mol]": [[988, 321], [1239, 170], [2944, 487], [2952, 215], [2998, 392]], "atoms_Å": "Sn 0.000 0.000 0.000; C -2.275 1.292 -1.538; C -1.793 -0.112 -1.196; C -1.530 -0.939 -2.447; H -1.533 1.830 -2.134; H -3.196 1.249 -2.130; H -2.477 1.892 -0.649; H -2.548 -0.613 -0.584; H -0.764 -0.477 -3.074; H -2.439 -1.019 -3.053; H -1.194 -1.952 -2.214; C 2.369 0.195 -1.846; N 1.615 0.885 -0.833; C 1.657 2.318 -0.971; H 2.040 0.439 -2.870; H 3.434 0.458 -1.783; H 2.287 -0.886 -1.717; H 1.293 2.667 -1.951; H 1.052 2.797 -0.199; H 2.687 2.687 -0.864; C 0.786 1.462 2.502; N -0.319 1.190 1.617; C -1.578 1.118 2.311; H 0.895 0.711 3.302; H 0.656 2.437 2.991; H 1.724 1.495 1.944; H -2.396 0.906 1.617; H -1.807 2.076 2.798; H -1.601 0.346 3.098; C 1.959 -2.010 1.070; N 0.712 -1.869 0.361; C -0.213 -2.934 0.652; H 2.467 -2.939 0.775; H 1.833 -2.045 2.165; H 2.628 -1.179 0.837; H -1.150 -2.800 0.105; H 0.204 -3.903 0.345; H -0.462 -3.017 1.723"}}, {"species": "HF", "name": "hydrogen fluoride", "formula": "HF", "smiles": "F", "spin": "singlet"}, {"species": "Sn(iPr)F(NMe2)2", "name": "bis(dimethylamido)fluoro(isopropyl)tin", "formula": "C7H19FN2Sn", "spin": "singlet", "starts_relaxed": {"by the learned potential": 32, "by DFT, until clearly higher": 2}, "in_PBE0-D3(BJ)": {"bonds_to_the_centre": [{"ligand": "iPr", "count": 1, "distances_Å": {"Sn–C": 2.152}, "bond_order": 0.8, "relaxed_force_constant_N_per_m": 197, "ligand's_intrinsic_charge_e": -0.21}, {"ligand": "F", "count": 1, "distances_Å": {"Sn–F": 1.946}, "bond_order": 0.55, "relaxed_force_constant_N_per_m": 315, "ligand's_intrinsic_charge_e": -0.62}, {"ligand": "NMe2", "count": 2, "distances_Å": {"Sn–N": 2.008}, "bond_order": 0.81, "relaxed_force_constant_N_per_m": 270, "ligand's_intrinsic_charge_e": -0.36}], "angles_degrees": {"C–Sn–F": [105], "C–Sn–N": [114, 121], "F–Sn–N": [100, 112], "N–Sn–N": [104]}, "centre's_charge_e": {"intrinsic": 1.54, "Bader": 2.1}, "dipole_moment_D": 2.99, "highest_filled_level_eV": -5.98, "orbital_gap_eV": 5.56, "zero_point_energy_kJ_per_mol": 678.5, "entropy_at_298_K_J_per_mol_K": 557, "strongest_harmonic_infrared_bands_[cm⁻¹,km/mol]": [[576, 92], [992, 193], [2952, 233], [2972, 212], [3011, 197]], "atoms_Å": "Sn 0.000 0.000 0.000; C 2.307 -0.996 1.681; C 0.786 -0.985 1.744; C 0.201 -2.383 1.880; H 2.720 0.010 1.595; H 2.667 -1.579 0.830; H 2.720 -1.454 2.585; H 0.464 -0.369 2.588; H 0.475 -3.016 1.032; H 0.585 -2.870 2.782; H -0.889 -2.375 1.947; F 0.930 1.709 -0.059; C -0.270 -1.866 -2.327; N 0.393 -0.681 -1.848; C 1.693 -0.468 -2.433; H -0.424 -1.804 -3.413; H 0.298 -2.791 -2.135; H -1.254 -1.973 -1.864; H 2.143 0.446 -2.043; H 2.391 -1.302 -2.250; H 1.605 -0.354 -3.521; C -2.684 0.768 -1.109; N -1.993 0.213 0.029; C -2.695 0.402 1.273; H -2.871 1.847 -1.005; H -3.657 0.277 -1.243; H -2.104 0.615 -2.020; H -2.142 -0.038 2.107; H -3.677 -0.089 1.240; H -2.868 1.462 1.510"}}, {"species": "HNMe2", "name": "dimethylamine", "formula": "C2H7N", "smiles": "CNC", "spin": "singlet"}], "run_times": ["search over shapes, conformers and spins, with the learned potential OrbMol-v2, 4 runs (2 to 38 atoms): 10 to 748 s each on 4 vCPUs (AMD EPYC).", "PBE0-D3(BJ) relaxations and vibrations, in the DFT code, 2 runs (30 to 38 atoms): 432 to 469 s each on 16 vCPUs (AMD EPYC, Intel Xeon).", "single points in four functionals, with PBE0's charges and bond orders, in the DFT code, 3 runs (30 to 40 atoms): 140 to 258 s each on 16 vCPUs (AMD EPYC).", "PBE0-D3(BJ) relaxations and vibrations, in the DFT code, 2 runs (2 to 10 atoms): 4 to 17 s each on 4 vCPUs (AMD EPYC).", "single points in four functionals, with PBE0's charges and bond orders, in the DFT code, 2 runs (2 to 10 atoms): 9 to 28 s each on 4 vCPUs (AMD EPYC).", "PBE0 single points without and with spin–orbit coupling, in the DFT code, 2 runs (38 to 40 atoms): 36 to 43 s each on 16 vCPUs (AMD EPYC).", "CCSD(T) in a triple-zeta basis, and MP2 in a quadruple-zeta one, in the DFT code, 3 runs (30 to 40 atoms): 52 to 119 s each on one H200.", "PBE0 single points without and with spin–orbit coupling, in the DFT code, 2 runs (2 to 10 atoms): 3 to 4 s each on 4 vCPUs (AMD EPYC).", "CCSD(T) in a triple-zeta basis, and MP2 in a quadruple-zeta one, in the DFT code (2 atoms): 3 s on 4 vCPUs (AMD EPYC).", "PBE0 single points without and with spin–orbit coupling, in the DFT code (30 atoms): 43 s on 8 vCPUs (AMD EPYC).", "CCSD(T) in a triple-zeta basis, and MP2 in a quadruple-zeta one, in the DFT code (10 atoms): 11 s on 8 vCPUs (AMD EPYC).", "search for the saddle point, with the learned potential OrbMol-v2 (40 atoms): 2,639 s on 4 vCPUs (AMD EPYC).", "PBE0-D3(BJ) saddle search and vibrations, in the DFT code (40 atoms): 393 s on 16 vCPUs (AMD EPYC)."]}